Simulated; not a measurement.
{"formula": "KBS2O8", "space_group": "P4/ncc", "property": "electric field gradients and quadrupole couplings", "method": {"name": "r²SCAN", "program": "dft", "known_error": "In our tests on 74 crystals, 83 quadrupole couplings of various elements lay typically 10% from the measured ones, and within 25% four times in five, though small ones can be far off."}, "notes": ["The gradients are for atoms at rest. Vzz is the tensor's principal value of largest size. A coupling is the size of eQVzz/h, for the isotope's tabulated quadrupole moment Q (Stone, IAEA, INDC(NDS)-0833, 2021). A site's number counts its element's sites in the structure's order.", "The remaining notes are on the crystal's structure and ground state.", "The gap in r²SCAN is typically 20 to 30% too narrow, by our tests."], "structure": {"origin_choice": 2, "cell": {"a": 9.002, "c": 7.438}, "sites": [["K", "4c", 0.25, 0.25, 0.0654], ["B", "4b", 0.75, 0.25, 0], ["S", "8f", 0.0944, 0.9056, 0.25], ["O", "16g", 0.049, 0.1217, 0.8257], ["O", "16g", 0.118, 0.7188, 0.8905]], "relaxed_in": "r²SCAN", "starting_structure": "a calculated one from the Materials Project"}, "values": {"sites": {"K": {"Vzz_1e21_V_per_m2": -0.25, "asymmetry": 0.0, "isotope": "39K", "quadrupole_coupling_size_MHz": 0.358, "highest_NQR_line_MHz": 0.179}, "B": {"Vzz_1e21_V_per_m2": -0.151, "asymmetry": 0.0, "Vzz_axis": "along c", "isotope": "11B", "quadrupole_coupling_size_MHz": 0.148, "highest_NQR_line_MHz": 0.074}, "S": {"Vzz_1e21_V_per_m2": -6.98, "asymmetry": 0.79, "isotope": "33S", "quadrupole_coupling_size_MHz": 11.7, "highest_NQR_line_MHz": 6.44}, "O1": {"Vzz_1e21_V_per_m2": 12.6, "asymmetry": 0.14, "isotope": "17O", "quadrupole_coupling_size_MHz": 7.77, "highest_NQR_line_MHz": 2.32}, "O2": {"Vzz_1e21_V_per_m2": 15.8, "asymmetry": 0.4, "isotope": "17O", "quadrupole_coupling_size_MHz": 9.8, "highest_NQR_line_MHz": 2.85}}}, "ground_state": {"method": "r²SCAN", "program": "dft", "energy_above_hull_meV_per_atom": 0, "magnetic_order": "none"}, "notes_on_the_results": {"notes": ["By Löwdin's projections, B's p orbital along the axis of Vzz holds 0.58 electrons, and the two across it 0.56 each on average. These counts move charge from anions to cations, so they compare only between sites with like neighbours, and to about 0.03 electron. In our tests an imbalance of under 0.2 electron followed the gradient poorly."]}, "run_times": {"this_property": ["r²SCAN single point with electric field gradients (48 atoms, 72 k-points): 12 s on 16 vCPUs (AMD EPYC).", "r²SCAN single point (48 atoms, 72 k-points): 18 s on 16 vCPUs (AMD EPYC).", "Together these used 8.0 vCPU-minutes."]}}